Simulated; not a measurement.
{"formula": "WRuIr2", "space_group": "Ama2", "property": "optical response and colour of a metal", "method": {"name": "r²SCAN", "program": "dft", "known_error": "In our tests on 21 metals, its reflectance near 633 nm missed the measured one by 4 percentage points in the median, but by 19 to 28 in copper, TiN and AuAl₂, and in an earlier test by 38 in VN."}, "notes": ["The spectrum is that of independent particles, without local fields or spin–orbit coupling. The free electrons' damping isn't calculated, but taken as 0.1 eV. The transitions between bands are smeared by 0.1 eV, and their lifetimes, which would smooth peaks and dips, are left out.", "A reflectance is a flat surface's at normal incidence, and the colour is that of its mirror reflection in daylight. They and ε are means over polarisations. The film is free-standing and has that mean ε, and the sunlight is AM1.5G. The sphere is far smaller than the wavelength, and a value for a range is a mean over photon energy.", "The lowest plasmon is taken as the first energy at which ε₁ rises through zero with an ε₂ under 2, or under 5 if that zero is sharp."], "structure": {"cell": {"a": 4.373, "b": 9.494, "c": 5.502}, "sites": [["W", "4b", 0.25, 0.1652, 0], ["Ru", "4b", 0.25, 0.4176, 0.2528], ["Ir", "4b", 0.25, 0.1664, 0.5031], ["Ir", "4b", 0.25, 0.4172, 0.7539]], "relaxed_in": "r²SCAN", "starting_structure": "a calculated one from the Open Quantum Materials Database"}, "values": {"unscreened_plasma_energy_of_free_electrons_eV": 4.85, "least_unscreened_plasma_energy_over_polarisations_eV": 4.56, "polarisation_of_plasmon_and_onset": "along a", "lowest_plasmon_eV": null, "interband_onset_eV": null, "reflectance_percent": {"450 nm": 62, "550 nm": 60, "633 nm": 57, "650 nm": 58}, "permittivity_at_633_nm": {"ε1": 18, "ε2": 34}, "interband_ε2": {"0.5 eV": 39, "0.75 eV": 36, "1 eV": 33, "1.25 eV": 36, "1.5 eV": 38, "2 eV": 34, "3 eV": 39, "5 eV": 14}, "colour_CIELAB": {"L*": 82, "a*": -1, "b*": -2, "C*": 2}, "sunlight_absorbed_by_an_opaque_piece_percent": 39, "daylight_through_a_10_nm_film_percent": 9, "width_of_hyperbolic_range_eV": 0.0, "absorption_of_a_small_sphere_in_water_um2_per_um3": {"400 to 700 nm": 5.7, "700 to 1350 nm": 2.9}, "mean_interband_ε2_from_800_to_2500_nm": 37}, "ground_state": {"method": "r²SCAN", "program": "dft", "energy_above_hull_meV_per_atom": 16, "magnetic_order": "none"}, "notes_on_the_results": {"notes": ["The free electrons' plasma energy is 4.85 eV (5.3 along a, 4.6 along b and 4.6 along c). The plasmon is given for light polarised along a, where the crystal conducts best. That polarisation's ε₁ first rises through zero at 0.83 eV, but with an ε₂ of 30 that is too damped to count as a plasmon. That polarisation has no plasmon up to 24 eV.", "Up to 8 eV, the mean ε₂ of the transitions between bands has a local peak of 41 at 2.4 eV. For light polarised along a, the ε₂ of the transitions between bands is already over 1 at 0.3 eV, the lowest energy that is looked at, so no onset is given.", "At 633 nm, depending on the polarisation, it reflects 61% along a, 56% along b and 55% along c, a contrast of 6 points.", "The absorption of a small sphere of it in water has no strong, clear peak between 0.5 and 5 eV, but rises to 29 μm² per μm³ by 5 eV. The sphere's plasmon needs ε₁ near −3.5 and a small ε₂.", "From 2.54 eV to 3.42 eV, ε₁ is negative for one polarisation and positive for another, and that is the widest of several such stretches. But to count as hyperbolic it has to be larger in size than ε₂ in both, and no such range is 0.05 eV wide. Within that stretch it comes nearest at 3.07 eV, where ε is −6.7 + 36i along a, 6.4 + 40i along b and 7.5 + 40i along c.", "The remaining notes are on the crystal's structure and ground state.", "The crystal lies 16 meV per atom above another structure of this formula, one built by analogy with a form of WOsIr₂, in space group Cmcm."]}, "run_times": {"this_property": ["r²SCAN single point with independent-particle optics (8 atoms, 480 k-points, 120-point k-mesh for the optics, 141 bands, k·p interpolation between the k-points): 58 s on 4 vCPUs (AMD EPYC)."]}}